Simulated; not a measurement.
{"formula": "Cr2MnSi6", "space_group": "C222", "property": "magnetic moments under pressure", "method": {"name": "r²SCAN, from cells of slightly less and more volume with the shape and atoms relaxed, at 0 K", "program": "dft", "known_error": "In our tests of r²SCAN on three strongly magnetic metals, the net moment's fall with pressure was within 12% of the measured one in two of them, but three times too small in YFe₂, and in 29 crystals whose d ln m/d ln V was 1 or more, another meta-GGA found no magnetic order in half, and typically differed by a factor of two in the rest."}, "notes": ["The remaining notes are on the crystal's structure and ground state.", "r²SCAN puts the magnetic metals Cr, Fe and Co too low in energy beside many of their compounds, so one that has been made can seem unstable, most of all where that element is among its competing phases.", "r²SCAN can give a metal moments that are too large, or that the real one lacks, and can choose the wrong order."], "caution": "Some of these results are doubtful; see the notes after them.", "values": {"log_moment_slope_with_log_volume": 4.47, "hydrostatic_bulk_modulus_GPa": 198}, "structure": {"cell": {"a": 4.339, "b": 7.589, "c": 6.336}, "sites": [["Cr", "4k", 0.25, 0.25, 0.6648], ["Mn", "2a", 0, 0, 0], ["Si", "4g", 0, 0.3333, 0], ["Si", "8l", 0.2497, 0.0837, 0.3337]], "relaxed_in": "r²SCAN", "starting_structure": "a calculated one from the Alexandria database"}, "ground_state": {"method": "r²SCAN", "program": "dft", "energy_above_hull_meV_per_atom": 69, "magnetic_order": "antiferromagnetic", "kind_of_order_is_decided_in_this_method": false}, "notes_on_the_results": {"notes": ["With 2% less and more volume (steps of 0.02 in ln V), and the shape and atoms relaxed, in the same magnetic order, the pressure changes by +4.18 and −3.74 GPa, which is a bulk modulus of 198 GPa. Each 1% of volume changes a by 0.34%, b by 0.36% and c by 0.30%.", "The integral of the spin density's size, which is 0.27 μB per atom, changes by −8.18% when squeezed and by +9.68% when stretched, so d ln m/d ln V is 4.47.", "Its elastic constants didn't settle whether the structure is mechanically stable, and these results are for it with its symmetry kept.", "The remaining notes are on the crystal's structure and ground state.", "The magnetic order is undecided, since the lowest states are too close to rank with confidence.", "In its magnetic order, a distortion shifts atoms by up to 0.02 Å, which is averaged out in the structure that is given."]}, "run_times": {"this_property": ["r²SCAN relaxation in a fixed cell, 7 runs (18 atoms, 440 k-points, spin-polarised): from 93 s to 3.3 min (both of those: 4 steps) on 16 vCPUs, summing to 17 min."]}}